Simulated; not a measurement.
{"property": "adsorption energy", "adsorbate": "Hf(NMe2)4", "adsorbate_name": "tetrakis(dimethylamido)hafnium", "adsorbate_formula": "C8H24HfN4", "surface": "a free monolayer of h-BN", "series": ["Adsorption of compounds of Hf on a free monolayer of h-BN, changing the ligands", "Adsorption of the compounds M(NMe2)4 on a free monolayer of h-BN, changing the central atom M", "Adsorption of Hf(NMe2)4 on layered materials, changing the material"], "definition": "The energy of the slab with one adsorbate, less those of the relaxed clean slab and the free adsorbate, so that a negative one means binding. It has no zero-point, thermal or spin–orbit term.", "method": "Plane-wave PAW DFT, with a dipole correction and Gaussian smearing of 0.01 eV, extrapolated to none. r²SCAN+rVV10 relaxed the slabs at a cutoff of 570 eV with the Γ point. rev-vdW-DF2, RPBE-D3, HSE06-D3 and ωB97M-V are self-consistent single points on those structures, at 510 eV (570 for ωB97M-V). D3 is the dftd3 library's, with zero damping for RPBE and Becke–Johnson damping for HSE06. The free adsorbate is in a box, at Γ, relaxed from a conformer that the learned potential OrbMol chose. The DFT code's cutoffs are the middle of a smooth edge, and its single points have its search for lower electronic states. The slab's runs have no spin, and that with the adsorbate was tested for a magnetic state.", "slab": "The sheet has the bulk crystal's lattice, and one atom is held so that it can't drift. Its cell has 25 B and 25 N, and one adsorbate on one side, which is 0.74 per nm².", "search": "The learned potential PET-MAD with D3 and another learned potential proposed poses from 240 starts and 48 further moves. DFT took a few steps in 10 trials, and went on to relax 5. The search was for the whole molecule, and didn't look for its reactions, whose products may lie much lower. Starts were put in contact, so a barrier may lie between the gas and a structure here.", "known_errors": "Against 9 measured energies of hydrocarbons, N₂ and CO on graphite or graphene, r²SCAN+rVV10 passed our check. It missed them by 0.01 eV on average (3% of their mean), and changes between like cases by 0.02 eV (7%). The other methods' errors in the energies were 6% in rev-vdW-DF2 and 6% in RPBE-D3. None of those adsorbates had Hf, so this case counts as unchecked. In 76 adsorptions of molecules on silicon and, less often, its oxide and nitride, mostly weak ones, the mean differences from our values corrected to CCSD(T) were 8% (0.05 eV) for r²SCAN+rVV10, 10% for rev-vdW-DF2, 12% for ωB97M-V, 15% for RPBE-D3 and 17% for HSE06-D3. In 70 random cases, two searches that were at least as thorough as this one differed by over 0.05 eV in five (by up to 1.2 eV, or about 50%), and in a sixth only one of them found a minimum with the molecule whole. So a lower structure is missed in a few per cent or more. In 25 cases, 1.3 to 2 times the area moved the energy by 0.02 eV on average (1%), and 0.19 at most. In 27 cases on nine crystalline faces, a slab half as thick again moved it by 0.01 eV on average (1%) and 0.08 at most, but on rutile TiO₂(110) the thickness moved it by up to 0.3 eV (12%).", "adsorption_energy_eV": {"r²SCAN+rVV10": -0.65, "rev-vdW-DF2": -0.58, "RPBE-D3": -0.63, "HSE06-D3": -0.71, "ωB97M-V": -0.78}, "agreement": "The 5 functionals agree on the sign. They span 0.20 eV, or 31% of r²SCAN+rVV10's value.", "log10_of_the_desorption_rate_per_s": {"about": "Only an estimate, which takes the binding energy for the barrier. Its prefactor of 1e16 per second is assumed, and could be off by two or three powers of ten. Each 0.1 eV of error in the energy is about another, and r²SCAN+rVV10 mostly binds too strongly, so the true rate is probably higher, and may lie outside the range. A reaction may come first.", "150 °C": {"r²SCAN+rVV10": 8, "range_over_the_functionals": [7, 9]}, "300 °C": {"r²SCAN+rVV10": 10, "range_over_the_functionals": [9, 11]}}, "in_r²SCAN+rVV10": {"geometry": {"about": "A bond here is a distance within 0.4 Å of the sum of two covalent radii, or 0.3 Å with H.", "binding": "No atom of it is within bonding distance of the surface, and it has no ordinary hydrogen bond.", "pair_that_comes_nearest_to_a_bond_ang": {"adsorbate Hf to surface N": 4.03}, "height_of_its_lowest_C_over_the_outermost_B_and_N_ang": 3.21, "its_most_changed_bonds_free_and_adsorbed_ang": {"Hf–N": [[2.034, 2.046], [2.034, 2.042], [2.034, 2.03], [2.035, 2.032]]}, "largest_move_in_the_slab_but_for_H_ang": {"N": 0.09}, "shortest_distance_to_its_periodic_images_ang": 6.02}, "parts_of_the_energy_eV": {"straining_the_slab": 0.01, "straining_the_adsorbate": 0.17, "between_its_periodic_images_without_the_slab": -0.01, "joining_the_two_in_those_shapes": -0.82}, "rVV10's_term_within_the_whole_eV": -0.57, "bader_charges_e": {"net_on_the_adsorbate's_atoms": 0.01}, "dipole_of_the_free_adsorbate_debye": 0.01, "shift_of_the_vacuum_level_on_adsorption_eV": -0.02, "other_relaxed_structures": [{"binding": "1 of its N is bonded to 1 B of the surface.", "closest_bonds": ["adsorbate N (which had bonds to 2 C and 1 Hf) to surface B (which had bonds to 3 N), 1.70 Å"], "energy_from_the_same_zero_eV": -0.44}], "structure": {"about": "In Å, from the slab's nearest atom, with z along the outward normal.", "cell_ang": [[12.503, 0.0, 0.0], [-6.251, 10.828, 0.0], [0.0, 0.0, 24.0]], "adsorbate": ["Hf 2.53 1.46 4.07", "C -0.35 0.39 3.22", "N 0.58 1.45 3.52", "C -0.11 2.69 3.84", "H -0.94 0.10 4.11", "H -1.06 0.68 2.45", "H 0.18 -0.50 2.87", "H -0.63 3.10 2.96", "H 0.60 3.45 4.19", "H -0.85 2.55 4.64", "C 4.77 -0.68 3.22", "N 3.43 -0.32 3.62", "C 2.73 -1.47 4.18", "H 4.77 -1.52 2.51", "H 5.27 0.16 2.74", "H 5.38 -0.99 4.08", "H 1.75 -1.17 4.58", "H 3.29 -1.94 5.00", "H 2.54 -2.24 3.41", "C 3.26 4.47 3.27", "N 3.62 3.10 3.56", "C 5.04 2.96 3.83", "H 2.22 4.54 2.94", "H 3.89 4.88 2.46", "H 3.40 5.12 4.14", "H 5.28 1.95 4.18", "H 5.65 3.15 2.92", "H 5.38 3.67 4.60", "C 3.32 2.17 7.00", "N 2.37 1.55 6.11", "C 1.30 0.90 6.85", "H 4.12 2.66 6.44", "H 2.85 2.93 7.64", "H 3.79 1.43 7.68", "H 0.57 0.47 6.17", "H 1.68 0.10 7.50", "H 0.77 1.62 7.50"], "nearest_atoms_of_the_slab": ["B 0.00 0.00 0.00", "B 5.00 0.00 0.00", "B 5.00 4.33 0.01", "N 3.75 3.61 0.00", "N 0.00 1.44 0.00", "B 3.75 -2.17 0.01", "N 3.75 -0.72 0.00", "N 5.00 5.77 0.00", "N -1.25 -0.72 -0.02", "B -1.25 2.16 0.01", "B 2.50 4.33 0.02", "N 5.00 -2.89 0.01", "B -2.50 0.00 -0.01", "N -2.50 1.44 0.00", "B 3.75 6.49 -0.01", "N 2.50 5.77 0.00", "B 6.25 -2.17 -0.01", "N 6.25 3.61 0.02", "N 5.00 1.44 0.03", "N 6.25 -0.72 -0.02", "N -1.25 3.61 0.03", "N 1.25 -0.72 0.02", "B 6.25 2.16 0.02", "N 1.25 3.61 0.04", "B 0.00 4.33 0.04", "N 2.50 -2.89 0.04", "B 1.25 -2.17 0.03", "B 7.50 0.00 0.00"]}}, "orbital_levels_from_the_vacuum_eV": {"about": "A thin slab's edges differ from a thick crystal's, and may be those of either face. An empty level within 1.2 eV of the vacuum is left out.", "r²SCAN+rVV10": {"clean_slab_over_the_whole_zone": {"highest_filled": -6.03}, "free_adsorbate": {"highest_filled": -4.74}, "clean_slab_on_the_mesh": {"highest_filled": -6.44}, "with_the_adsorbate_on_the_mesh": {"highest_filled": -4.51, "shares_of_those_on_the_adsorbate": [1.0]}}, "HSE06": {"clean_slab_over_the_whole_zone": {"highest_filled": -6.57}, "free_adsorbate": {"highest_filled": -5.38}, "clean_slab_on_the_mesh": {"highest_filled": -7.0}, "with_the_adsorbate_on_the_mesh": {"highest_filled": -5.12, "shares_of_those_on_the_adsorbate": [1.0]}}}, "runs_below": "They are those on the slab with its adsorbate, and any that ran out of memory. The references' had like inputs, and are left out with their warnings. The first steps were stopped after six on purpose, which the DFT code can call a failure.", "run_times": ["run in the DFT code that needed more memory: 73 s on 8 vCPUs (AMD EPYC).", "relaxations with a learned potential, and not DFT (87 atoms): 61 s on one shared H100.", "search for poses with the learned potential PET-MAD-S 1.6.0 and D3 (87 atoms): 1,711 s on 16 vCPUs (AMD EPYC).", "r²SCAN+rVV10 first steps from several poses in the DFT code, 3 runs (87 atoms): 158 to 419 s each on 8 vCPUs (AMD EPYC).", "r²SCAN+rVV10 relaxation, 5 runs (87 atoms): 29 to 353 s each on 8 vCPUs (AMD EPYC).", "r²SCAN+rVV10 single point, 3 runs (87 atoms): 127 to 194 s each on 8 vCPUs (AMD EPYC).", "rev-vdW-DF2 and RPBE single points (87 atoms): 45 s on 8 vCPUs (AMD EPYC).", "HSE06 single point (87 atoms): 25 s on one H200.", "ωB97M-V single point (87 atoms): 17 s on one H200."]}